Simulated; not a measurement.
{"formula": "BaZn2(BO3)2", "space_group": "P2_12_12_1", "property": "surface energy and band edges", "of": {"face": "(0 0 1)", "termination": "half a plane of O, with Ba at 0.23 Å, B at 0.99 Å, O at 1.10 Å, Zn at 1.73 Å, 3 O at 1.90 Å, Zn at 2.63 Å, BO at 2.89 Å, BO at 3.13 Å, Zn at 3.39 Å, 3 O at 4.11 Å, Zn at 4.28 Å, O at 4.92 Å, B at 5.03 Å, Ba at 5.79 Å, 2 O at 6.04 Å and Ba at 6.30 Å beneath it as cut"}, "method": {"name": "r²SCAN on a slab, with HSE06 for the band edges that are marked so", "program": "dft", "known_error": "In our tests on ten faces, ionisation energies were on average 0.4 eV off in HSE06 and 0.8 in r²SCAN, and up to 1.1 and 1.7 too low (MgO), and seven faces' affinities 0.3 and 0.4 eV off on average, and up to 0.9 and 1.2; the surface energy is untested."}, "notes": ["The band edges are the crystal's own, and leave out the face's states in the gap.", "The cut leaves half of one plane on each side, and a face that ends in a whole plane can have very different values.", "The cut breaks 13.1 Ba–O (2.74 to 3.07 Å) and 4.4 Zn–O (1.95 Å) bonds per nm², besides 4.4 Ba–O (3.36 Å) contacts, for the two new faces together.", "The slab is bare and stoichiometric. A learned potential (PET-OMat) chose its cut and starting positions, from which r²SCAN relaxed it, with its middle held. A reconstruction may have been missed.", "The remaining notes are on the crystal's structure and ground state.", "The gap in r²SCAN is typically 20 to 30% too narrow, by our tests."], "values": {"surface_energy_J_per_m2": 0.9, "ionisation_energy_eV": 5.63, "electron_affinity_eV": 1.68, "ionisation_energy_hse06_eV": 6.49, "electron_affinity_hse06_eV": 1.28, "gap_at_face_eV": 3.18, "filled_surface_states_above_valence_top_eV": 0.78, "tensile_surface_stress_averaged_over_directions_N_per_m": -0.2, "outer_atoms_move_out_from_slab_middle_A": {"O": -0.13}}, "structure": {"cell": {"a": 4.922, "b": 9.307, "c": 12.131}, "sites": [["Ba", "4a", 0.0306, 0.1047, 0.271], ["Zn", "4a", 0.0473, 0.1302, 0.6052], ["Zn", "4a", 0.0497, 0.3417, 0.0314], ["B", "4a", 0.0303, 0.166, 0.8337], ["B", "4a", 0.0598, 0.4105, 0.5067], ["O", "4a", 0.0372, 0.8342, 0.9054], ["O", "4a", 0.0867, 0.9386, 0.0861], ["O", "4a", 0.0997, 0.5932, 0.748], ["O", "4a", 0.1219, 0.7495, 0.5926], ["O", "4a", 0.1692, 0.5394, 0.0128], ["O", "4a", 0.1922, 0.8335, 0.3425]], "relaxed_in": "r²SCAN", "starting_structure": "a measured one from the Crystallography Open Database", "slab": {"atoms": 88, "thickness_A": 24.3, "surface_cell": {"a": 4.92, "b": 9.31, "gamma": 90.0}}}, "ground_state": {"method": "r²SCAN", "program": "dft", "energy_above_hull_meV_per_atom": 5, "magnetic_order": "none"}, "run_times": {"this_property": ["The learned potential PET-OMat, first guess at the structure, which DFT may not use (44 atoms): 14 s on 4 vCPUs (AMD EPYC).", "The learned potential PET-OMat, screening and relaxations of candidate slabs, 4 runs: from 4.0 min (at most 128 atoms, 1 face) to 34 min (at most 200 atoms, 12 faces) on 16 vCPUs (AMD EPYC), summing to 50 min.", "r²SCAN relaxation in a fixed cell, 5 runs (8 k-points, cell with vacuum): from 48 s (44 atoms, 8 steps) to 3.1 min (132 atoms, 8 steps) on 16 vCPUs (Intel Xeon), summing to 9.1 min.", "r²SCAN single point, 10 runs: from 15 s (88 atoms, 3 k-points, cell with vacuum) to 12 min (132 atoms, 44 k-points, cell with vacuum) on 16 vCPUs, summing to 24 min.", "r²SCAN single point, 3 runs (44 atoms): from 39 s to 72 s (both of those: 30 k-points) on 4 vCPUs (Intel Xeon), summing to 3.0 min.", "r²SCAN single point with band energies, 2 runs (bands at 18 k-points, cell with vacuum): 2.4 min (88 atoms, 15 k-points) and 5.9 min (132 atoms, 10 k-points) on 16 vCPUs (Intel Xeon).", "r²SCAN single point with band energies, 2 runs (44 atoms, bands at 1 k-point): 33 s (8 k-points) and 34 s (20 k-points) on 4 vCPUs (Intel Xeon).", "HSE06 single point with band energies (44 atoms, 8 k-points, bands at 1 k-point): 56 s on 16 vCPUs (Intel Xeon).", "HSE06 single point, 2 runs (cell with vacuum): 83 s (44 atoms, 6 k-points) and 1.8 min (88 atoms, 3 k-points) on 16 vCPUs (Intel Xeon).", "Together these used 26 vCPU-hours.", "These runs were for 4 cuts of its faces together."]}}